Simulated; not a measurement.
{"formula": "K3Pr(PO4)2", "space_group": "P2_1/m", "property": "shifts of the vibrations at Γ with pressure", "method": {"name": "harmonic modes at Γ, from force constants by perturbation theory in r²SCAN, in cells with 2% less and more volume, with the shape and atoms relaxed", "program": "Our DFT code, with our own scripts for the modes and their slopes", "known_error": "In our tests on 14 insulators without moments, half of 62 measured slopes, all under 10 cm⁻¹ per GPa, were met within 0.4, and nine in ten within 1.1."}, "notes": ["A Grüneisen parameter is −d ln ν/d ln V, and a slope is that times the frequency over the bulk modulus, both at zero pressure and 0 K.", "A line whose frequency is imaginary or zero is given no shift.", "In our tests, two codes' Grüneisen parameters differed by up to 0.15 for lines above 170 cm⁻¹, and mostly by up to 0.4 for those from 90 to 150, and none under 90 was compared. For a line near 90 cm⁻¹ that pressure softens fast, they were −5.9 and −4.4.", "Polar modes are taken at their transverse frequencies.", "The cell's angles change too, so the axes' changes needn't add up to the volume's.", "A negative frequency is an imaginary one.", "Our tests of these vibrations against measurement had no crystal with a partly filled 4f shell in the core.", "The remaining notes are on the crystal's structure and ground state.", "Pr is calculated as trivalent, with its 4f electrons held in the core, so their moment and levels are left out. Its PAW file is pslibrary's, regenerated with an added f projector that was set by agreement with VASP.", "Pr's filled 4f level can really lie above the anions' bands, and narrow the gap greatly.", "The gap in r²SCAN is usually too narrow, unless a real 4f level lies inside it."], "caution": "Some of these results are doubtful; see the notes after them.", "structure": {"cell": {"a": 7.459, "b": 5.655, "c": 9.596, "beta": 90.76}, "sites": [["K", "2e", 0.0085, 0.25, 0.1897], ["K", "2e", 0.3003, 0.25, 0.9171], ["K", "2e", 0.8625, 0.25, 0.5951], ["Pr", "2e", 0.5073, 0.25, 0.2932], ["P", "2e", 0.3005, 0.25, 0.5749], ["P", "2e", 0.7374, 0.25, 0.9148], ["O", "2e", 0.216, 0.25, 0.4265], ["O", "2e", 0.5063, 0.25, 0.5576], ["O", "2e", 0.6805, 0.25, 0.0694], ["O", "2e", 0.9408, 0.25, 0.901], ["O", "4f", 0.2421, 0.0268, 0.6548], ["O", "4f", 0.3418, 0.5276, 0.1578]], "relaxed_in": "r²SCAN", "starting_structure": "a calculated one from the Materials Project"}, "values": {"highest_mode_slope_cm-1_per_GPa": null, "highest_mode_gruneisen_parameter": null, "least_gruneisen_parameter_of_modes_from_50_cm-1": null, "modes": [{"frequency_cm-1": -61, "symmetry": "Au", "allowed_in": "infrared", "gruneisen_parameter": null, "slope_cm-1_per_GPa": null, "kinetic_energy_and_motion": "O 73%"}, {"frequency_cm-1": 71, "symmetry": "Ag", "allowed_in": "Raman", "gruneisen_parameter": null, "slope_cm-1_per_GPa": null, "kinetic_energy_and_motion": "O 42%, Pr 30%, K 23%"}, {"frequency_cm-1": 76, "symmetry": "Bg", "allowed_in": "Raman", "gruneisen_parameter": null, "slope_cm-1_per_GPa": null, "kinetic_energy_and_motion": "Pr 76%, O 17%"}, {"frequency_cm-1": 86, "symmetry": "Bg", "allowed_in": "Raman", "gruneisen_parameter": null, "slope_cm-1_per_GPa": null, "kinetic_energy_and_motion": "K 51%, O 47%"}, {"frequency_cm-1": 96, "symmetry": "Bg", "allowed_in": "Raman", "gruneisen_parameter": null, "slope_cm-1_per_GPa": null, "kinetic_energy_and_motion": "K 62%, O 33%"}, {"frequency_cm-1": 97, "symmetry": "Au", "allowed_in": "infrared", "gruneisen_parameter": null, "slope_cm-1_per_GPa": null, "kinetic_energy_and_motion": "K 79%"}, {"frequency_cm-1": 98, "symmetry": "Bu", "allowed_in": "infrared", "gruneisen_parameter": null, "slope_cm-1_per_GPa": null, "kinetic_energy_and_motion": "K 67%, O 18%"}, {"frequency_cm-1": 102, "symmetry": "Au", "allowed_in": "infrared", "gruneisen_parameter": null, "slope_cm-1_per_GPa": null, "kinetic_energy_and_motion": "O 95%; turns PO₄ groups"}, {"frequency_cm-1": 107, "symmetry": "Ag", "allowed_in": "Raman", "gruneisen_parameter": null, "slope_cm-1_per_GPa": null, "kinetic_energy_and_motion": "K 64%, Pr 25%"}, {"frequency_cm-1": 111, "symmetry": "Ag", "allowed_in": "Raman", "gruneisen_parameter": null, "slope_cm-1_per_GPa": null, "kinetic_energy_and_motion": "K 92%"}, {"frequency_cm-1": 115, "symmetry": "Au", "allowed_in": "infrared", "gruneisen_parameter": null, "slope_cm-1_per_GPa": null, "kinetic_energy_and_motion": "K 82%"}, {"frequency_cm-1": 115, "symmetry": "Bu", "allowed_in": "infrared", "gruneisen_parameter": null, "slope_cm-1_per_GPa": null, "kinetic_energy_and_motion": "K 79%, Pr 16%"}, {"frequency_cm-1": 121, "symmetry": "Bg", "allowed_in": "Raman", "gruneisen_parameter": null, "slope_cm-1_per_GPa": null, "kinetic_energy_and_motion": "K 71%, O 24%"}, {"frequency_cm-1": 122, "symmetry": "Ag", "allowed_in": "Raman", "gruneisen_parameter": null, "slope_cm-1_per_GPa": null, "kinetic_energy_and_motion": "K 50%, O 21%, Pr 18%"}, {"frequency_cm-1": 128, "symmetry": "Bu", "allowed_in": "infrared", "gruneisen_parameter": null, "slope_cm-1_per_GPa": null, "kinetic_energy_and_motion": "K 85%"}, {"frequency_cm-1": 132, "symmetry": "Ag", "allowed_in": "Raman", "gruneisen_parameter": null, "slope_cm-1_per_GPa": null, "kinetic_energy_and_motion": "K 74%, Pr 17%"}, {"frequency_cm-1": 136, "symmetry": "Ag", "allowed_in": "Raman", "gruneisen_parameter": null, "slope_cm-1_per_GPa": null, "kinetic_energy_and_motion": "K 74%, Pr 18%"}, {"frequency_cm-1": 140, "symmetry": "Bu", "allowed_in": "infrared", "gruneisen_parameter": null, "slope_cm-1_per_GPa": null, "kinetic_energy_and_motion": "K 79%"}, {"frequency_cm-1": 142, "symmetry": "Bg", "allowed_in": "Raman", "gruneisen_parameter": null, "slope_cm-1_per_GPa": null, "kinetic_energy_and_motion": "O 62%, K 34%; turns PO₄ groups"}, {"frequency_cm-1": 146, "symmetry": "Au", "allowed_in": "infrared", "gruneisen_parameter": null, "slope_cm-1_per_GPa": null, "kinetic_energy_and_motion": "K 51%, O 27%"}, {"frequency_cm-1": 151, "symmetry": "Bu", "allowed_in": "infrared", "gruneisen_parameter": null, "slope_cm-1_per_GPa": null, "kinetic_energy_and_motion": "K 41%, O 32%, Pr 17%"}, {"frequency_cm-1": 152, "symmetry": "Ag", "allowed_in": "Raman", "gruneisen_parameter": null, "slope_cm-1_per_GPa": null, "kinetic_energy_and_motion": "O 47%, K 35%, Pr 17%"}, {"frequency_cm-1": 153, "symmetry": "Bg", "allowed_in": "Raman", "gruneisen_parameter": null, "slope_cm-1_per_GPa": null, "kinetic_energy_and_motion": "O 89%; turns PO₄ groups"}, {"frequency_cm-1": 160, "symmetry": "Ag", "allowed_in": "Raman", "gruneisen_parameter": null, "slope_cm-1_per_GPa": null, "kinetic_energy_and_motion": "K 59%, O 29%"}, {"frequency_cm-1": 163, "symmetry": "Bg", "allowed_in": "Raman", "gruneisen_parameter": null, "slope_cm-1_per_GPa": null, "kinetic_energy_and_motion": "O 49%, K 44%"}, {"frequency_cm-1": 167, "symmetry": "Bu", "allowed_in": "infrared", "gruneisen_parameter": null, "slope_cm-1_per_GPa": null, "kinetic_energy_and_motion": "K 70%, O 27%"}, {"frequency_cm-1": 167, "symmetry": "Au", "allowed_in": "infrared", "gruneisen_parameter": null, "slope_cm-1_per_GPa": null, "kinetic_energy_and_motion": "O 77%, K 17%; turns PO₄ groups"}, {"frequency_cm-1": 175, "symmetry": "Au", "allowed_in": "infrared", "gruneisen_parameter": null, "slope_cm-1_per_GPa": null, "kinetic_energy_and_motion": "O 61%, K 31%"}, {"frequency_cm-1": 176, "symmetry": "Ag", "allowed_in": "Raman", "gruneisen_parameter": null, "slope_cm-1_per_GPa": null, "kinetic_energy_and_motion": "K 50%, O 31%"}, {"frequency_cm-1": 178, "symmetry": "Bu", "allowed_in": "infrared", "gruneisen_parameter": null, "slope_cm-1_per_GPa": null, "kinetic_energy_and_motion": "O 50%, K 42%"}, {"frequency_cm-1": 179, "symmetry": "Bg", "allowed_in": "Raman", "gruneisen_parameter": null, "slope_cm-1_per_GPa": null, "kinetic_energy_and_motion": "O 70%, P 17%"}, {"frequency_cm-1": 179, "symmetry": "Ag", "allowed_in": "Raman", "gruneisen_parameter": null, "slope_cm-1_per_GPa": null, "kinetic_energy_and_motion": "O 54%, K 26%, P 16%"}, {"frequency_cm-1": 183, "symmetry": "Bu", "allowed_in": "infrared", "gruneisen_parameter": null, "slope_cm-1_per_GPa": null, "kinetic_energy_and_motion": "K 47%, O 36%"}, {"frequency_cm-1": 202, "symmetry": "Ag", "allowed_in": "Raman", "gruneisen_parameter": null, "slope_cm-1_per_GPa": null, "kinetic_energy_and_motion": "O 48%, K 26%, P 16%; shifts PO₄ groups"}, {"frequency_cm-1": 205, "symmetry": "Bg", "allowed_in": "Raman", "gruneisen_parameter": null, "slope_cm-1_per_GPa": null, "kinetic_energy_and_motion": "O 62%, K 17%"}, {"frequency_cm-1": 205, "symmetry": "Bu", "allowed_in": "infrared", "gruneisen_parameter": null, "slope_cm-1_per_GPa": null, "kinetic_energy_and_motion": "O 49%, Pr 25%, P 17%; shifts PO₄ groups"}, {"frequency_cm-1": 206, "symmetry": "Ag", "allowed_in": "Raman", "gruneisen_parameter": null, "slope_cm-1_per_GPa": null, "kinetic_energy_and_motion": "O 62%, P 17%"}, {"frequency_cm-1": 210, "symmetry": "Au", "allowed_in": "infrared", "gruneisen_parameter": null, "slope_cm-1_per_GPa": null, "kinetic_energy_and_motion": "O 79%; turns PO₄ groups"}, {"frequency_cm-1": 212, "symmetry": "Bu", "allowed_in": "infrared", "gruneisen_parameter": null, "slope_cm-1_per_GPa": null, "kinetic_energy_and_motion": "O 36%, Pr 31%, K 18%"}, {"frequency_cm-1": 219, "symmetry": "Bu", "allowed_in": "infrared", "gruneisen_parameter": null, "slope_cm-1_per_GPa": null, "kinetic_energy_and_motion": "O 83%; turns PO₄ groups"}, {"frequency_cm-1": 224, "symmetry": "Au", "allowed_in": "infrared", "gruneisen_parameter": null, "slope_cm-1_per_GPa": null, "kinetic_energy_and_motion": "O 81%; turns PO₄ groups"}, {"frequency_cm-1": 225, "symmetry": "Ag", "allowed_in": "Raman", "gruneisen_parameter": null, "slope_cm-1_per_GPa": null, "kinetic_energy_and_motion": "O 64%, P 25%; shifts PO₄ groups"}, {"frequency_cm-1": 233, "symmetry": "Bg", "allowed_in": "Raman", "gruneisen_parameter": null, "slope_cm-1_per_GPa": null, "kinetic_energy_and_motion": "O 88%; turns PO₄ groups"}, {"frequency_cm-1": 237, "symmetry": "Bu", "allowed_in": "infrared", "gruneisen_parameter": null, "slope_cm-1_per_GPa": null, "kinetic_energy_and_motion": "O 61%, P 26%; shifts PO₄ groups"}, {"frequency_cm-1": 240, "symmetry": "Ag", "allowed_in": "Raman", "gruneisen_parameter": null, "slope_cm-1_per_GPa": null, "kinetic_energy_and_motion": "O 51%, Pr 35%; stretches Pr–O"}, {"frequency_cm-1": 388, "symmetry": "Au", "allowed_in": "infrared", "gruneisen_parameter": null, "slope_cm-1_per_GPa": null, "kinetic_energy_and_motion": "O 100%; bends PO₄ groups"}, {"frequency_cm-1": 404, "symmetry": "Au", "allowed_in": "infrared", "gruneisen_parameter": null, "slope_cm-1_per_GPa": null, "kinetic_energy_and_motion": "O 100%; bends PO₄ groups"}, {"frequency_cm-1": 405, "symmetry": "Bu", "allowed_in": "infrared", "gruneisen_parameter": null, "slope_cm-1_per_GPa": null, "kinetic_energy_and_motion": "O 99%; bends PO₄ groups"}, {"frequency_cm-1": 406, "symmetry": "Ag", "allowed_in": "Raman", "gruneisen_parameter": null, "slope_cm-1_per_GPa": null, "kinetic_energy_and_motion": "O 99%; bends PO₄ groups"}, {"frequency_cm-1": 407, "symmetry": "Bg", "allowed_in": "Raman", "gruneisen_parameter": null, "slope_cm-1_per_GPa": null, "kinetic_energy_and_motion": "O 100%; bends PO₄ groups"}, {"frequency_cm-1": 418, "symmetry": "Bg", "allowed_in": "Raman", "gruneisen_parameter": null, "slope_cm-1_per_GPa": null, "kinetic_energy_and_motion": "O 100%; bends PO₄ groups"}, {"frequency_cm-1": 440, "symmetry": "Ag", "allowed_in": "Raman", "gruneisen_parameter": null, "slope_cm-1_per_GPa": null, "kinetic_energy_and_motion": "O 99%; bends PO₄ groups"}, {"frequency_cm-1": 454, "symmetry": "Bu", "allowed_in": "infrared", "gruneisen_parameter": null, "slope_cm-1_per_GPa": null, "kinetic_energy_and_motion": "O 98%; bends PO₄ groups"}, {"frequency_cm-1": 536, "symmetry": "Au", "allowed_in": "infrared", "gruneisen_parameter": null, "slope_cm-1_per_GPa": null, "kinetic_energy_and_motion": "O 73%, P 26%; bends PO₄ groups"}, {"frequency_cm-1": 540, "symmetry": "Bu", "allowed_in": "infrared", "gruneisen_parameter": null, "slope_cm-1_per_GPa": null, "kinetic_energy_and_motion": "O 73%, P 26%; bends PO₄ groups"}, {"frequency_cm-1": 552, "symmetry": "Bg", "allowed_in": "Raman", "gruneisen_parameter": null, "slope_cm-1_per_GPa": null, "kinetic_energy_and_motion": "O 77%, P 23%; bends PO₄ groups"}, {"frequency_cm-1": 554, "symmetry": "Ag", "allowed_in": "Raman", "gruneisen_parameter": null, "slope_cm-1_per_GPa": null, "kinetic_energy_and_motion": "O 77%, P 23%; bends PO₄ groups"}, {"frequency_cm-1": 562, "symmetry": "Bu", "allowed_in": "infrared", "gruneisen_parameter": null, "slope_cm-1_per_GPa": null, "kinetic_energy_and_motion": "O 70%, P 30%; bends PO₄ groups"}, {"frequency_cm-1": 564, "symmetry": "Ag", "allowed_in": "Raman", "gruneisen_parameter": null, "slope_cm-1_per_GPa": null, "kinetic_energy_and_motion": "O 74%, P 26%; bends PO₄ groups"}, {"frequency_cm-1": 569, "symmetry": "Ag", "allowed_in": "Raman", "gruneisen_parameter": null, "slope_cm-1_per_GPa": null, "kinetic_energy_and_motion": "O 77%, P 23%; bends PO₄ groups"}, {"frequency_cm-1": 575, "symmetry": "Bu", "allowed_in": "infrared", "gruneisen_parameter": null, "slope_cm-1_per_GPa": null, "kinetic_energy_and_motion": "O 81%, P 18%; bends PO₄ groups"}, {"frequency_cm-1": 576, "symmetry": "Au", "allowed_in": "infrared", "gruneisen_parameter": null, "slope_cm-1_per_GPa": null, "kinetic_energy_and_motion": "O 67%, P 33%; bends PO₄ groups"}, {"frequency_cm-1": 582, "symmetry": "Bg", "allowed_in": "Raman", "gruneisen_parameter": null, "slope_cm-1_per_GPa": null, "kinetic_energy_and_motion": "O 69%, P 30%; bends PO₄ groups"}, {"frequency_cm-1": 589, "symmetry": "Bu", "allowed_in": "infrared", "gruneisen_parameter": null, "slope_cm-1_per_GPa": null, "kinetic_energy_and_motion": "O 77%, P 22%; bends PO₄ groups"}, {"frequency_cm-1": 604, "symmetry": "Ag", "allowed_in": "Raman", "gruneisen_parameter": null, "slope_cm-1_per_GPa": null, "kinetic_energy_and_motion": "O 82%, P 17%; bends PO₄ groups"}, {"frequency_cm-1": 930, "symmetry": "Bu", "allowed_in": "infrared", "gruneisen_parameter": null, "slope_cm-1_per_GPa": null, "kinetic_energy_and_motion": "O 100%; stretches P–O symmetrically"}, {"frequency_cm-1": 930, "symmetry": "Ag", "allowed_in": "Raman", "gruneisen_parameter": null, "slope_cm-1_per_GPa": null, "kinetic_energy_and_motion": "O 100%; stretches P–O symmetrically"}, {"frequency_cm-1": 960, "symmetry": "Bu", "allowed_in": "infrared", "gruneisen_parameter": null, "slope_cm-1_per_GPa": null, "kinetic_energy_and_motion": "O 98%; stretches P–O symmetrically"}, {"frequency_cm-1": 966, "symmetry": "Ag", "allowed_in": "Raman", "gruneisen_parameter": null, "slope_cm-1_per_GPa": null, "kinetic_energy_and_motion": "O 92%; stretches P–O"}, {"frequency_cm-1": 975, "symmetry": "Au", "allowed_in": "infrared", "gruneisen_parameter": null, "slope_cm-1_per_GPa": null, "kinetic_energy_and_motion": "O 59%, P 41%; stretches P–O antisymmetrically"}, {"frequency_cm-1": 976, "symmetry": "Bg", "allowed_in": "Raman", "gruneisen_parameter": null, "slope_cm-1_per_GPa": null, "kinetic_energy_and_motion": "O 59%, P 41%; stretches P–O antisymmetrically"}, {"frequency_cm-1": 989, "symmetry": "Ag", "allowed_in": "Raman", "gruneisen_parameter": null, "slope_cm-1_per_GPa": null, "kinetic_energy_and_motion": "O 64%, P 36%; stretches P–O antisymmetrically"}, {"frequency_cm-1": 1005, "symmetry": "Bu", "allowed_in": "infrared", "gruneisen_parameter": null, "slope_cm-1_per_GPa": null, "kinetic_energy_and_motion": "O 58%, P 42%; stretches P–O antisymmetrically"}, {"frequency_cm-1": 1017, "symmetry": "Ag", "allowed_in": "Raman", "gruneisen_parameter": null, "slope_cm-1_per_GPa": null, "kinetic_energy_and_motion": "O 56%, P 44%; stretches P–O antisymmetrically"}, {"frequency_cm-1": 1018, "symmetry": "Au", "allowed_in": "infrared", "gruneisen_parameter": null, "slope_cm-1_per_GPa": null, "kinetic_energy_and_motion": "O 55%, P 45%; stretches P–O antisymmetrically"}, {"frequency_cm-1": 1019, "symmetry": "Bg", "allowed_in": "Raman", "gruneisen_parameter": null, "slope_cm-1_per_GPa": null, "kinetic_energy_and_motion": "O 55%, P 45%; stretches P–O antisymmetrically"}, {"frequency_cm-1": 1024, "symmetry": "Bu", "allowed_in": "infrared", "gruneisen_parameter": null, "slope_cm-1_per_GPa": null, "kinetic_energy_and_motion": "O 58%, P 42%; stretches P–O antisymmetrically"}, {"frequency_cm-1": 1043, "symmetry": "Ag", "allowed_in": "Raman", "gruneisen_parameter": null, "slope_cm-1_per_GPa": null, "kinetic_energy_and_motion": "O 55%, P 45%; stretches P–O antisymmetrically"}, {"frequency_cm-1": 1073, "symmetry": "Bu", "allowed_in": "infrared", "gruneisen_parameter": null, "slope_cm-1_per_GPa": null, "kinetic_energy_and_motion": "O 58%, P 42%; stretches P–O antisymmetrically"}, {"frequency_cm-1": 1099, "symmetry": "Bu", "allowed_in": "infrared", "gruneisen_parameter": null, "slope_cm-1_per_GPa": null, "kinetic_energy_and_motion": "O 58%, P 42%; stretches P–O antisymmetrically"}, {"frequency_cm-1": 1101, "symmetry": "Ag", "allowed_in": "Raman", "gruneisen_parameter": null, "slope_cm-1_per_GPa": null, "kinetic_energy_and_motion": "O 56%, P 44%; stretches P–O antisymmetrically"}], "bulk_modulus_GPa": 56, "percent_change_of_axes_for_1_percent_of_volume": {"a": 0.43, "b": 0.37, "c": 0.21}}, "ground_state": {"method": "r²SCAN", "program": "our DFT code", "energy_above_hull_meV_per_atom": 0, "magnetic_order_without_4f_moments": "none"}, "notes_on_the_results": {"notes": ["An imaginary frequency means that in r²SCAN the crystal would distort along that vibration. Moving the atoms along the vibration at 61i cm⁻¹ would lower the space group to P2_1.", "No shift counts as a value, since the structure is unstable as calculated.", "Its harmonic spectrum, by frozen waves, has a mode of 61i cm⁻¹ at Γ, so the crystal may distort at 0 K, and all of this is for the undistorted structure."]}, "run_times": {"this_property": ["Our DFT code, r²SCAN relaxation in a fixed cell, 9 runs (28 atoms, 90 k-points): from 23 s (3 steps) to 38 s (6 steps) on 16 vCPUs (AMD EPYC), summing to 4.4 min.", "Our DFT code, r²SCAN DFPT Γ-point phonons with their ground state, 3 runs (28 atoms, 24 k-points): 10 to 18 min each on 16 vCPUs, summing to 44 min.", "Together these used 13 vCPU-hours."]}}